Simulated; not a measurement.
{"formula": "Tl3ReClF6", "space_group": "P4/mbm", "property": "relaxed structure and formation energy", "method": {"name": "r²SCAN", "program": "our DFT code", "known_error": "On oxides and halides in our tests, it missed measured formation enthalpies by 0.07 eV per atom and volumes by 1% on average. Its competing phases and elements may have used any of our builds. Put on one zero, their energies agreed within 0.13 meV per atom in nine of ten, but about one magnetic run in fifty ended in another state."}, "notes": ["A learned potential took the relaxation's first steps, and DFT finished it. No distortion of lower symmetry was looked for, except any that an order of spins or orbitals brings, so the crystal may be unstable against one.", "The values with spin–orbit coupling rest on a further run, with no atom moved and the spins started along c. All the others leave it out. In our tests on six compounds, our DFT code and VASP differed by 0.01 eV per atom on average in the coupling's effect on the formation energy.", "The hull is built from a list of measured and predicted phases of these elements, in the same method. Most of those were relaxed by a learned potential and then loosely by DFT, which in a few left the potential's cell as it was.", "In our tests the cohesive energies of 22 transition metals missed by 0.4 eV per atom on average, and a compound carries its elements' errors in proportion.", "Without spin–orbit coupling, which lowers free atoms of Tl, Pb, Bi and Po, the cohesive energy is too high.", "A label such as Tl1 counts that element's sites, in the structure's order.", "The formation energy is relative to hcp Tl, hcp Re, Cl₂ molecules and F₂ molecules.", "Our list of phases has no other structure of this formula, so none was compared.", "With spin–orbit coupling a gap in r²SCAN is usually too narrow, so it needn't be nearer the real one than the gap without.", "The magnetic orders were compared without spin–orbit coupling, which is strong on Re, and can change which is lowest.", "r²SCAN can choose the wrong magnetic order, or give one to a crystal that really has none."], "caution": "Some of these results are doubtful; see the notes after them.", "values": {"formation_energy_eV_per_atom": -2.033, "energy_above_hull_meV_per_atom": 17, "cohesive_energy_eV_per_atom": 3.88, "band_gap_eV": 2.3, "gap_is_direct": false, "least_direct_gap_eV": 2.33, "density_g_per_cm3": 7.17, "volume_Å3_per_atom": 19.96, "magnetic_order": "ferromagnetic", "kind_of_order_is_decided_in_this_method": false, "net_moment_μB_per_formula_unit": 3.0, "formation_energy_with_spin_orbit_eV_per_atom": -1.974, "band_gap_with_spin_orbit_eV": 1.89, "dimensions_of_bonding": 3, "is_polar": false, "nearest_neighbours_Å": {"Re–F": 1.96, "Tl–F": 2.98, "Tl–Cl": 3.09}, "neighbours": {"Tl1": "2 Cl at 3.11 Å (180° apart)", "Tl2": "8 F (2 at 2.98, 4 at 3.03 and 2 at 3.11 Å) and 2 Cl at 3.09 Å", "Re": "6 F (2 at 1.96 and 4 at 1.97 Å) [ReF₆ octahedron, angles 87 to 93°]", "Cl": "6 Tl (4 at 3.09 and 2 at 3.11 Å)", "F1": "1 Re at 1.96 Å and 4 Tl (2 at 3.11 and 2 at 3.14 Å)", "F2": "1 Re at 1.97 Å and 3 Tl (1 at 2.98 and 2 at 3.03 Å)"}, "shortest_distances_of_other_pairs_Å": {"Tl–Re": 3.77}, "lowest_mixture_of_other_formulas": [{"formula": "Tl2ReF6", "space_group": "P-3m1", "share_of_atoms": 0.818, "formation_energy_eV_per_atom": -2.245, "structure_is_from": "OQMD"}, {"formula": "TlCl", "space_group": "Cmcm", "share_of_atoms": 0.182, "formation_energy_eV_per_atom": -1.178, "structure_is_from": "the Materials Project"}], "energy_above_that_mixture_meV_per_atom": 17}, "structure": {"cell": {"a": 8.409, "c": 6.211}, "sites": [["Tl", "2a", 0, 0, 0], ["Tl", "4h", 0.1796, 0.6796, 0.5], ["Re", "2d", 0, 0.5, 0], ["Cl", "2b", 0, 0, 0.5], ["F", "4g", 0.1651, 0.6651, 0], ["F", "8k", 0.3864, 0.8864, 0.2301]], "relaxed_in": "r²SCAN", "before_relaxation": {"source": "a calculated one from the Open Quantum Materials Database", "space_group": "P4/mbm", "cell": {"a": 8.231, "c": 6.087}, "sites": [["Tl", "2a", 0, 0, 0], ["Tl", "4h", 0.1823, 0.6823, 0.5], ["Re", "2d", 0, 0.5, 0], ["Cl", "2b", 0, 0, 0.5], ["F", "4g", 0.1705, 0.6705, 0], ["F", "8k", 0.3827, 0.8827, 0.2352]]}}, "notes_on_the_results": {"notes": ["Another state ties with parallel spins, which are shown by convention.", "The lowest orders that were compared lie within 1 meV per magnetic atom of each other, so in this method the crystal would order only below about 10 K, if at all, unless other pairs of spins couple more strongly.", "Through its 2 Cl, Tl1 shares corners with 10 Tl (Tl–Cl–Tl 90 to 180°). Through its 2 Cl and 8 F, Tl2 shares faces with 5 Tl and 2 Re, and corners with 8 Tl and 2 Re. Through its 6 F, Re shares faces with 4 Tl, and corners with 4 Tl.", "The magnetic order is undecided, since the lowest states are too close to rank with confidence.", "The gap depends on the order: in r²SCAN and on the same k-points, another state, with opposed spins and no net moment, has a gap that is 0.05 eV wider.", "The band gap is indirect, from Z to A. Both edges of the gap belong to the majority spin. The least direct gap within one spin lies at A.", "Without a U, the gap in r²SCAN of a compound with moments on an open d shell can be several times too narrow."]}, "run_times": {"relaxation_and_ground_state": ["The learned potential PET-MAD, first guess at the structure, which DFT may not use (22 atoms): 15 s on 4 vCPUs (AMD EPYC).", "Our DFT code, r²SCAN single point, 8 runs: from 17 s (22 atoms, 16 k-points, light settings) to 46 s (44 atoms, 8 k-points, spin-polarised, light settings) on 4 vCPUs (Intel Xeon), summing to 4.3 min.", "Our DFT code, r²SCAN relaxation, 4 runs (spin-polarised): from 13 s (44 atoms, 75 k-points, 2 steps) to 27 s (22 atoms, 96 k-points, 2 steps) on 16 vCPUs, summing to 89 s.", "Our DFT code, r²SCAN single point with band energies, 3 runs (22 atoms, spin-polarised): from 5 s (16 k-points, bands at 13 k-points) to 47 s (150 k-points, bands at 59 k-points) on 16 vCPUs, summing to 89 s.", "Our DFT code, r²SCAN+SOC single point with band energies, 2 runs (22 atoms, 16 k-points): 34 s (bands at 13 k-points) and 48 s (with a search for the band edges over many further k-points) on 16 vCPUs (Intel Xeon).", "Together these used 87 vCPU-minutes."]}}